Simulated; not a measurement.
{"formula": "Sr2ZnAl", "space_group": "P2_1/m", "property": "magnetic ground state among collinear orders", "method": {"name": "r²SCAN", "program": "dft", "known_error": "On metals with no moment on V to Ni or in an f shell in our tests, it told rightly whether a magnet has a net moment or is an antiferromagnet in 4 of 7, gave moments to 7 of 18 that have no magnetic order, and made weak magnets' moments several times too large. Its competing phases and elements may have used any of our builds. Put on one zero, their energies agreed within 0.13 meV per atom in nine of ten, but about one magnetic run in fifty ended in another state."}, "notes": ["The moments are spins alone, and a site's is that within a sphere whose radius is about 0.4 of its atom's shortest bond.", "A label such as Sr1 counts that element's sites, in the structure's order.", "The polarisation is averaged over about 0.1 eV."], "caution": "Some of these results are doubtful; see the notes after them.", "values": {"magnetic_order": "ferromagnetic", "kind_of_order_is_decided_in_this_method": true, "net_moment_μB_per_formula_unit": 0.41, "magnetisation_T": 0.037, "site_moments_μB": {"Sr1": 0.04, "Sr2": 0.04}, "spin_polarisation_at_fermi_level_percent": 22, "list_of_orders": [{"order": "parallel spins", "energy_meV_per_magnetic_atom": 0}, {"order": "no moments", "energy_meV_per_magnetic_atom": 14.3}]}, "structure": {"cell": {"a": 6.098, "b": 4.638, "c": 9.37, "beta": 101.92}, "sites": [["Sr", "2e", 0.2211, 0.25, 0.4334], ["Sr", "2e", 0.7157, 0.25, 0.9213], ["Zn", "2e", 0.1797, 0.25, 0.7762], ["Al", "2e", 0.6793, 0.25, 0.272]], "relaxed_in": "r²SCAN", "starting_structure": "a calculated one from the Alexandria database"}, "ground_state": {"method": "r²SCAN", "program": "dft", "energy_above_hull_meV_per_atom": 25}, "notes_on_the_results": {"notes": ["By their coarse meshes of k-points, the list's energies can be several meV off.", "Another structure of this formula, one from Alexandria in space group R3m, lies 14 meV per atom below the crystal.", "DFT often gives a metal weak moments that the real one lacks, so this one's may not be real.", "This is the lowest state found from seven collinear starts. The list's distances and energies, per Zn, are from rougher runs with fewer k-points, on the structure relaxed from parallel spins. With the full k-points, and relaxed only where that promised a gain, the best other state lies 15.0 meV per Zn higher. Most of the moment lies outside the spheres of the atoms that count as magnetic, so these energies aren't couplings between those atoms' spins."]}}